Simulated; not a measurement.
{"formula": "C12H16F6N2O4V2", "space_group": "P-1", "property": "electronic permittivity and Born charges", "method": {"name": "HSE06 perturbation theory, with the ions held, on the structure from r²SCAN+rVV10, in its magnetic order", "program": "dft", "known_error": "In our tests of HSE06 on 15 magnetic insulators, beside four in which it gave no value or didn't finish, the electronic permittivity was typically 6% from the measured one, and no crystal's mean error was much over 10%, except in two compounds of Eu, whose values were 20 and 51% too high, but no tested crystal was molecular or hydrogen-bonded or was made of layers or chains."}, "notes": ["The indices and the reflectance, at normal incidence, hold well below the gap and above the vibrations, and the polarisability is by Clausius and Mossotti's relation. A single permittivity is a mean over directions, and the single index and the reflectance follow from the mean electronic permittivity. The principal indices are listed lowest first, and the birefringence is their spread.", "Tensors have x along a and y in the plane of a and b, and a Born tensor is that of the atom at its site's listed position, with a row for each direction of the field. An element's sites are numbered in the structure's order.", "The structure's stability wasn't tested in HSE06.", "The remaining notes are on the crystal's structure and ground state.", "Without a U, the gap in r²SCAN+rVV10 of a compound with moments on an open d shell can be several times too narrow.", "r²SCAN+rVV10 can choose the wrong magnetic order, or give one to a crystal that really has none."], "caution": "Some of these results are doubtful; see the notes after them.", "values": {"electronic_permittivity": 2.82, "refractive_index": 1.68, "principal_refractive_indices": [1.495, 1.631, 1.887], "birefringence": 0.392, "reflectance_below_the_gap": 0.064, "electronic_polarisability_Å3_per_formula_unit": 34.7, "electronic_permittivity_tensor": [[2.48, 0.04, -0.51], [0.04, 2.66, -0.04], [-0.51, -0.04, 3.32]], "born_charges_e": [{"site": "N", "mean": -0.66, "tensor": [[-0.57, -0.21, 0.61], [-0.1, -0.11, 0.18], [0.67, 0.4, -1.3]]}, {"site": "H1", "mean": 0.29, "tensor": [[0.27, 0.2, 0.01], [0.16, 0.44, -0.03], [-0.01, -0.15, 0.16]]}, {"site": "H2", "mean": 0.6, "tensor": [[0.77, 0.07, -0.33], [0.1, 0.4, -0.03], [-0.44, -0.04, 0.64]]}, {"site": "H3", "mean": 0.28, "tensor": [[0.22, -0.08, -0.05], [-0.02, 0.28, -0.01], [-0.06, 0.08, 0.33]]}, {"site": "H4", "mean": 0.17, "tensor": [[0.21, -0.04, 0.02], [-0.03, 0.18, 0.06], [0.02, 0.07, 0.13]]}, {"site": "H5", "mean": 0.85, "tensor": [[0.78, 0.22, -0.66], [0.1, 0.27, -0.18], [-0.75, -0.38, 1.48]]}, {"site": "H6", "mean": 0.18, "tensor": [[0.19, -0.04, 0.01], [-0.05, 0.23, 0.02], [0.01, -0.02, 0.11]]}, {"site": "H7", "mean": 0.63, "tensor": [[0.76, -0.08, 0.35], [-0.11, 0.42, -0.04], [0.5, -0.04, 0.7]]}, {"site": "H8", "mean": 0.13, "tensor": [[0.14, -0.04, 0.05], [-0.01, 0.16, 0.01], [0.1, 0.07, 0.09]]}, {"site": "V", "mean": 3.69, "tensor": [[3.53, -0.11, -0.2], [-0.06, 3.61, -0.14], [-0.05, 0.01, 3.94]]}, {"site": "C1", "mean": 0.34, "tensor": [[0.24, -0.1, -0.31], [0.19, 0.1, -0.37], [-0.31, 0.09, 0.67]]}, {"site": "C2", "mean": 0.4, "tensor": [[0.32, 0.26, -0.28], [-0.14, 0.02, 0.29], [-0.41, -0.44, 0.86]]}, {"site": "C3", "mean": -0.44, "tensor": [[-0.34, 0.05, 0.36], [0.24, 0.03, -0.42], [0.42, -0.11, -1.01]]}, {"site": "C4", "mean": -0.4, "tensor": [[-0.25, -0.18, 0.24], [-0.26, -0.38, 0.41], [0.25, 0.34, -0.59]]}, {"site": "C5", "mean": 0.61, "tensor": [[0.3, 0.07, -0.51], [0, 0.32, 0.02], [-0.4, -0.12, 1.22]]}, {"site": "C6", "mean": -0.16, "tensor": [[-0.12, 0.06, 0.15], [0.05, 0.05, 0.03], [0.01, -0.01, -0.43]]}, {"site": "O1", "mean": -1.23, "tensor": [[-1.17, 0.01, 0], [0.04, -1.24, 0.31], [0, 0.33, -1.26]]}, {"site": "O2", "mean": -1.38, "tensor": [[-0.84, 0.09, 0.08], [0.03, -1.62, 0.57], [0.05, 0.5, -1.68]]}, {"site": "F1", "mean": -1.23, "tensor": [[-2.45, 0.01, 0.03], [0.01, -0.57, 0.04], [-0.02, 0.03, -0.66]]}, {"site": "F2", "mean": -1.29, "tensor": [[-1.03, 0.02, 0.03], [-0.01, -1.06, -0.29], [-0.04, -0.49, -1.8]]}, {"site": "F3", "mean": -1.37, "tensor": [[-0.96, -0.18, 0.4], [-0.13, -1.53, -0.42], [0.44, -0.14, -1.63]]}]}, "structure": {"cell": {"a": 3.851, "b": 10.266, "c": 11, "alpha": 63.05, "beta": 82.94, "gamma": 87.03}, "sites": [["N", "2i", 0.1423, 0.2559, 0.0795], ["H", "2i", 0.082, 0.4257, 0.133], ["H", "2i", 0.0728, 0.3906, 0.4686], ["H", "2i", 0.1989, 0.0814, 0.0338], ["H", "2i", 0.1747, 0.0828, 0.7523], ["H", "2i", 0.3089, 0.3213, -0.0077], ["H", "2i", 0.307, 0.7192, 0.6541], ["H", "2i", 0.4691, 0.3908, 0.4753], ["H", "2i", 0.4637, 0.8821, 0.4518], ["V", "2i", 0.3303, 0.6598, 0.2502], ["C", "2i", 0.0092, 0.3138, 0.1631], ["C", "2i", 0.0773, 0.1176, 0.107], ["C", "2i", 0.1269, 0.971, 0.7742], ["C", "2i", 0.1961, 0.7698, 0.7173], ["C", "2i", 0.2623, 0.9167, 0.6819], ["C", "2i", 0.4593, 0.0147, 0.5538], ["O", "2i", 0.2935, 0.4271, 0.4098], ["O", "2i", 0.3482, 0.8264, 0.1363], ["F", "2i", 0.175, 0.3769, 0.723], ["F", "2i", 0.2613, 0.6944, 0.4117], ["F", "2i", 0.409, 0.5737, 0.127]], "relaxed_in": "r²SCAN+rVV10", "starting_structure": "a measured one from the Crystallography Open Database"}, "ground_state": {"method": "r²SCAN+rVV10", "program": "dft", "energy_above_hull_meV_per_atom": 151, "magnetic_order": "antiferromagnetic"}, "notes_on_the_results": {"notes": ["Where the gap without exact exchange is narrow or closed, as it is here, HSE06's electronic permittivity can be far off."]}, "run_times": {"this_property": ["HSE06 single point (84 atoms, 12 k-points, spin-polarised): 2.1 min on 16 vCPUs (Intel Xeon).", "HSE06 DFPT permittivity and Born charges with their ground state (84 atoms, 12 k-points, further k-points of its own for the field's response, spin-polarised): 12 min on 32 vCPUs (AMD EPYC).", "Together these used 6.8 vCPU-hours."]}}